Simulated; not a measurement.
{"film": "amorphous In–Ga oxide (In:Ga = 3:1)", "defect": "one added H", "series": "Added H atoms in amorphous In–Ga oxide (In:Ga = 3:1), from site to site", "method": "Plane-wave PAW DFT in our DFT code, at the one k-point (¼, ¼, ¼) and at the film's own fixed lattice. r²SCAN found the structures, with the middle of a smooth cutoff at 330 eV in the searches and then at 540 eV. HSE06, DD-PBE0 and HISS are single points at those structures, at 510 eV. DD-PBE0 has 1/ε∞ = 0.255 of exact exchange, by the film's calculated ε∞, and HISS is a double range-separated hybrid. An even number of electrons was relaxed without spin, and then tested for a lower magnetic state in r²SCAN, but in the hybrids only at saddles with a narrow gap. \"HSE06, relaxed\" is no single point, but has each structure converged again in HSE06. At each charge DFT relaxed starting structures about the site, and for a full shell that stayed there a learned potential proposed more. The lowest form at the site was taken, which needn't be the lowest in the cell. Where hops were searched, it then settled, step by step, into any lower minimum that it reaches with its electrons kept, either over less than 0.2 eV or, if that minimum is no hop away, by a way no higher than its lowest hop. Values are for the settled form unless they say otherwise. H was searched throughout one sphere, of radius 3.5 Å about an O, so its forms lie at different places. At +1 it's a hydroxyl. At −1 it was searched as H⁻ on metal, and separately as a hydroxyl beside two electrons that metals trap within 4.2 Å of the H, and a level takes the lower of those in each method unless it says otherwise. That second search mostly began by drawing two metals together as the O between them made way. It had no learned potential, hops or settling, so how fast its form arises is unknown, and charge 0 wasn't started from it. A hop moves an O or H by over 1.5 Å to another site, or changes what an H is bonded to. It keeps any trapped electrons at every minimum and saddle on its way, and in r²SCAN has a barrier back of at least 0.15 eV. Its barrier is r²SCAN's highest saddle over the start, with no zero-point energy or correction for images. Where it has several, those within 0.1 eV of that one were tested too, and some lower ones, as where its prefactor is large. Its rate adds the waiting time over any of them that lengthens the wait by a quarter or more in some method. An untested one may still be the slowest. A rate is along that one way, and counts no time in any minimum but the start. A hop's end may fall further. A single hop may be undone, so these aren't the activation energies of diffusion. Climbing-image nudged elastic bands (NEBs) ran towards the likeliest neighbouring minima. A saddle was sought at each hump, and any that converged was relaxed down both sides, until saddles, or NEBs with no hump, joined the two ends, or a few rounds had run. The lowest hops found are given, with each sort of end in turn. Rates are from harmonic transition-state theory with quantum modes and no thermal expansion, times Skodje and Truhlar's tunnelling factor for a parabolic barrier. A prefactor is one saddle's rate divided by exp(−barrier/kT), so it includes the zero-point energy, which the barrier leaves out. Every method's rate has r²SCAN's prefactor, in which any other mode within 15 cm⁻¹ of zero counts as 15. The modes are the whole cell's, at the lower cutoff. Structures and charges are r²SCAN's. In, Ga and Zn count as bonded to O within 2.65, 2.35 and 2.5 Å, and to H within 2.45, 2.2 and 2.25. A bond to O is broken or made if it passes that by 0.15 Å on both sides. Coordinates are in Å from the O, the vacant site, the H or the middle of two H.", "film's_making": "The film is modelled by 8 cubic, periodic and stoichiometric cells of 180 atoms, with no surface and no hydrogen of their own. A learned potential cooled each from a melt, at 10 K/ps from 1,900 to 700 K, at no pressure. r²SCAN relaxed the cells to zero pressure, though a cube keeps a shear stress of about 1 GPa, and aged them: it put a vacancy (neutral, and +2) or a proton at each O, or a hydride beside each metal atom, relaxed, undid that and relaxed again, and kept any form that was over 0.04 eV lower with no O–O or metal–metal bond. A wider search can still find lower ones. A sputtered or ALD film isn't made so, and its structure may differ.", "known_errors": "At 34 sites r²SCAN's search was repeated with twice the effort and another seed. Of their 50 lowest barriers, 37 stayed within 0.05 eV. The rest moved by a median of 24%, and three several-fold, mostly as the defect began in another form. At the full cutoff and with opposite finite differences, 12 hops' r²SCAN prefactors moved by 0.08 of a decade (root mean square; 20%), but the harmonic approximation itself wasn't tested. Converged again in cells eight times as large, in r²SCAN at the lower cutoff, 61 barriers moved by 0.10 eV (root mean square; 12% of their mean), and most where the defect rearranges the film widely. Nine more had saddles whose filled level lay over r²SCAN's conduction edge or within 0.3 eV of it, and at least four of those ionised. Even with their electrons kept at the defect, the nine fell by 25% on average (17% in HSE06 at those structures), and two by over 75%. At the same structures, 31 r²SCAN barriers differed in VASP by 0.05 eV (root mean square; 6%). Against the RPA at the same structures, 36 barriers of defects with H were on average 12% lower in r²SCAN, and 7 to 8% in HSE06 and DD-PBE0, while HISS's scattered by 12%. For 24 of bare vacancies, the root mean square difference was 5% in HSE06 and DD-PBE0, 10% in r²SCAN and 14% in HISS. ", "lab_check": "We found no measurement of single hops in a film, or of H⁻'s, so only H⁺'s long-range diffusion was tested. For H⁺ in crystalline In₂O₃, HSE06's diffusivity at 450 °C was 6 times the measured one, within our bar of 30 times, but its activation energy was 44% (0.21 eV) too high, which misses our bar of 25%. In amorphous InGaZnO₄, HSE06's diffusivity (a geometric mean of eight cells) was off from four measured ones by a factor of 12 (from the logarithms' root mean square), within the bar of 30, being about 12 times too low at 100 °C and 19 times too high at 400. Its activation energy was 54% (0.44 eV) over the slope through those four, which misses the bar of 25%, and the other methods' were 46 to 68% over. The search was widened after the first comparison, in which HSE06 had a factor of 14 and 61%. The four are from one study, by way of a later paper's figure, of films rich in H whose ratio we took to be 1:1:1, and don't lie on one line: deuterium's slope up to 200 °C is 0.89 eV, and H's from 300 °C is 1.29. In crystalline ZnO, where we set no bar as measured slopes disagree, HSE06's diffusivity at 300 °C was about 85 times two measured ones, which traps may lower. Models of films' anneals and transistors' drift that were built on like calculations have missed their tests against measurements.", "cell": {"atoms": "In54 Ga18 O108", "side_Å": 13.25, "film's_density_g/cm³": 6.51}, "site": "cell 8, site 112, an O that was chosen at random, apart from its cell's others", "charges": [{"charge": "+1", "start": {"hydrogen_is": "a hydroxyl", "hydrogen": [{"nearest_O_Å": 0.979, "next_O_Å": 2.14, "between_those_O_Å": 3.05, "nearest_O's_metals": "In at 2.19 Å (6 O), In at 2.24 Å (6 O), In at 2.48 Å (6 O)", "Bader_charge_e": 0.59}]}, "search": "13 relaxations at neighbouring places, 19 NEBs and 26 saddles", "hops": [{"hop": "the proton moves to another O", "saddles_on_the_way": 2, "H_moves_Å": [1.22], "film's_change": {"furthest_move": "O by 1.12 Å", "move_over_0.5_Å": "2 O", "bonds_broken": "1 In–O and 1 Ga–O", "bonds_made": "1 Ga–O"}, "saddle": {"its_unstable_mode_moves_most": "H", "hydrogen": [{"nearest_O_Å": 1.157, "next_O_Å": 1.31, "between_those_O_Å": 2.45, "nearest_O's_metals": "In at 2.15 Å (6 O), In at 2.18 Å (6 O), In at 2.29 Å (6 O)", "Bader_charge_e": 0.62}], "atoms_within_3.5_Å_of_the_moving_H_xyz": "H 0.00 0.00 0.00; O -0.60 0.82 -0.55; O 0.93 -0.77 0.50; In -0.42 2.26 1.08; In 1.02 -2.14 -1.07; O -1.59 -1.85 0.92; In 1.13 1.44 -1.92; O 0.35 0.83 2.54; O 0.95 -0.58 -2.54; Ga 2.07 -0.21 1.86; O -2.29 1.20 1.51; In -2.74 1.02 -0.68; In -1.46 -0.40 2.68; O 0.86 3.11 -0.47", "imaginary_wavenumber_cm⁻¹": 713}, "end": {"hydrogen_is": "a hydroxyl", "hydrogen": [{"nearest_O_Å": 0.985, "next_O_Å": 1.86, "between_those_O_Å": 2.77, "nearest_O's_metals": "Ga at 1.91 Å (5 O), In at 2.13 Å (5 O)", "Bader_charge_e": 0.61}]}, "end_over_the_start_eV": {"r²SCAN": -0.01, "HSE06": -0.09, "DD-PBE0": -0.08, "HISS": -0.07, "HSE06, relaxed": -0.08}, "barrier_eV": {"r²SCAN": 0.28, "HSE06": 0.25, "DD-PBE0": 0.27, "HISS": 0.37, "HSE06, relaxed": 0.25}, "barrier's_range_across_methods": {"eV": 0.11, "percent_of_their_mean": 40}, "zero-point_change_eV": -0.11, "rates": {"100 °C": {"prefactor_THz": 39.0, "log10_of_the_rate_per_second": {"r²SCAN": 9.8, "HSE06": 10.2, "DD-PBE0": 10.0, "HISS": 8.7, "HSE06, relaxed": 10.2}, "range_in_decades": 1.5, "H's_rate_over_D's": 3.5}, "250 °C": {"prefactor_THz": 14.0, "log10_of_the_rate_per_second": {"r²SCAN": 10.4, "HSE06": 10.7, "DD-PBE0": 10.6, "HISS": 9.6, "HSE06, relaxed": 10.7}, "range_in_decades": 1.1, "H's_rate_over_D's": 2.5}, "400 °C": {"prefactor_THz": 8.3, "log10_of_the_rate_per_second": {"r²SCAN": 10.8, "HSE06": 11.0, "DD-PBE0": 10.9, "HISS": 10.2, "HSE06, relaxed": 11.0}, "range_in_decades": 0.8, "H's_rate_over_D's": 2.1}}}, {"hop": "the proton moves to another O", "saddles_on_the_way": 1, "H_moves_Å": [1.2], "film's_change": {"furthest_move": "In by 0.17 Å"}, "saddle": {"its_unstable_mode_moves_most": "H", "hydrogen": [{"nearest_O_Å": 1.196, "next_O_Å": 1.34, "between_those_O_Å": 2.53, "nearest_O's_metals": "In at 2.16 Å (6 O), In at 2.23 Å (6 O), In at 2.38 Å (6 O)", "Bader_charge_e": 0.61}], "atoms_within_3.5_Å_of_the_moving_H_xyz": "H 0.00 0.00 0.00; O -0.41 -0.94 0.62; O 0.29 1.17 -0.59; In -1.74 1.71 -0.87; O -1.22 1.89 1.46; In -0.42 0.31 2.65; O 2.39 -0.92 0.88; In 2.25 -1.47 -1.14; In -2.51 -1.44 0.55; In 0.64 2.80 0.84; In 0.69 -2.72 1.39; O -1.66 -0.11 -2.68; O 1.42 1.44 2.41; O 0.59 -2.45 -2.05; O -3.30 0.36 -0.42; O 2.11 0.02 -2.66", "imaginary_wavenumber_cm⁻¹": 1123}, "end": {"hydrogen_is": "a hydroxyl", "hydrogen": [{"nearest_O_Å": 0.977, "next_O_Å": 2.24, "between_those_O_Å": 3.12, "nearest_O's_metals": "In at 2.16 Å (6 O), In at 2.20 Å (6 O), In at 2.45 Å (6 O)", "Bader_charge_e": 0.61}]}, "end_over_the_start_eV": {"r²SCAN": 0.27, "HSE06": 0.26, "DD-PBE0": 0.26, "HISS": 0.25, "HSE06, relaxed": 0.26}, "barrier_eV": {"r²SCAN": 0.57, "HSE06": 0.64, "DD-PBE0": 0.65, "HISS": 0.76, "HSE06, relaxed": 0.63}, "barrier's_range_across_methods": {"eV": 0.19, "percent_of_their_mean": 30}, "zero-point_change_eV": -0.15, "rates": {"100 °C": {"prefactor_THz": 1400.0, "log10_of_the_rate_per_second": {"r²SCAN": 7.4, "HSE06": 6.6, "DD-PBE0": 6.4, "HISS": 4.8, "HSE06, relaxed": 6.6}, "range_in_decades": 2.6, "H's_rate_over_D's": 5.7}, "250 °C": {"prefactor_THz": 300.0, "log10_of_the_rate_per_second": {"r²SCAN": 9.0, "HSE06": 8.3, "DD-PBE0": 8.3, "HISS": 7.1, "HSE06, relaxed": 8.4}, "range_in_decades": 1.9, "H's_rate_over_D's": 3.3}, "400 °C": {"prefactor_THz": 140.0, "log10_of_the_rate_per_second": {"r²SCAN": 9.9, "HSE06": 9.4, "DD-PBE0": 9.3, "HISS": 8.4, "HSE06, relaxed": 9.4}, "range_in_decades": 1.5, "H's_rate_over_D's": 2.5}}}, {"hop": "the proton moves to another O", "saddles_on_the_way": 1, "H_moves_Å": [2.18], "film's_change": {"furthest_move": "O by 0.28 Å"}, "saddle": {"its_unstable_mode_moves_most": "H", "hydrogen": [{"nearest_O_Å": 1.159, "next_O_Å": 1.35, "between_those_O_Å": 2.44, "nearest_O's_metals": "Ga at 1.94 Å (4 O), In at 2.25 Å (5 O), In at 2.25 Å (6 O)", "Bader_charge_e": 0.61}], "atoms_within_3.5_Å_of_the_moving_H_xyz": "H 0.00 0.00 0.00; O 0.85 -0.47 -0.63; O -0.50 0.91 0.85; In 1.35 1.71 -0.32; In 1.24 -2.10 0.86; O -0.11 1.98 -1.85; O -2.60 -0.65 -0.81; Ga 1.16 -0.99 -2.47; In -2.62 1.08 0.94; In -1.87 0.65 -2.32; O -0.37 -3.04 -0.17; O -1.38 -1.79 2.60; In -0.25 2.24 2.62; O -0.36 -0.44 -3.45", "imaginary_wavenumber_cm⁻¹": 1008}, "end": {"hydrogen_is": "a hydroxyl", "hydrogen": [{"nearest_O_Å": 0.974, "next_O_Å": 2.26, "between_those_O_Å": 2.79, "nearest_O's_metals": "Ga at 1.95 Å (4 O), In at 2.32 Å (5 O), In at 2.32 Å (6 O)", "Bader_charge_e": 0.59}]}, "end_over_the_start_eV": {"r²SCAN": 0.68, "HSE06": 0.7, "DD-PBE0": 0.7, "HISS": 0.76, "HSE06, relaxed": 0.69}, "barrier_eV": {"r²SCAN": 0.95, "HSE06": 1.02, "DD-PBE0": 1.03, "HISS": 1.16, "HSE06, relaxed": 1.01}, "barrier's_range_across_methods": {"eV": 0.21, "percent_of_their_mean": 20}, "zero-point_change_eV": -0.14, "rates": {"100 °C": {"prefactor_THz": 670.0, "log10_of_the_rate_per_second": {"r²SCAN": 2.0, "HSE06": 1.1, "DD-PBE0": 1.0, "HISS": -0.8, "HSE06, relaxed": 1.1}, "range_in_decades": 2.8, "H's_rate_over_D's": 4.8}, "250 °C": {"prefactor_THz": 170.0, "log10_of_the_rate_per_second": {"r²SCAN": 5.1, "HSE06": 4.4, "DD-PBE0": 4.3, "HISS": 3.1, "HSE06, relaxed": 4.5}, "range_in_decades": 2.0, "H's_rate_over_D's": 3.0}, "400 °C": {"prefactor_THz": 83.0, "log10_of_the_rate_per_second": {"r²SCAN": 6.8, "HSE06": 6.3, "DD-PBE0": 6.2, "HISS": 5.3, "HSE06, relaxed": 6.3}, "range_in_decades": 1.5, "H's_rate_over_D's": 2.4}}}]}, {"charge": "−1", "start": {"hydrogen_is": "H on metal", "hydrogen": [{"nearest_O_Å": 2.36, "its_metals": "In at 1.82 Å (5 O), In at 1.94 Å (5 O)", "Bader_charge_e": -0.43}]}, "search": "83 relaxations at neighbouring places, 21 NEBs and 29 saddles", "ionising": "It can give electrons to the conduction band, as it becomes a hydroxyl. In r²SCAN the lowest such way found has its top 1.22 eV over the start. That is only an upper bound, and has no rate, since the band lies well over its true edge at this k-point.", "hops": [{"hop": "H moves among the metals", "saddles_on_the_way": 3, "H_moves_Å": [5.09], "film's_change": {"furthest_move": "O by 1.18 Å", "move_over_0.5_Å": "4 O", "bonds_broken": "2 In–O and 2 Ga–O", "bonds_made": "3 In–O"}, "saddle": {"its_unstable_mode_moves_most": "H", "hydrogen": [{"nearest_O_Å": 2.095, "its_metals": "In at 1.79 Å (4 O), In at 1.87 Å (5 O)", "Bader_charge_e": -0.42}], "atoms_within_3.5_Å_of_the_moving_H_xyz": "H 0.00 0.00 0.00; In -0.59 -0.57 -1.59; In 1.03 1.53 0.27; O 0.35 0.38 2.03; O 0.10 -2.23 -0.36; O -0.40 1.68 -1.52; In 0.61 -1.78 1.57; Ga -1.59 0.23 2.14; O 2.61 0.61 -1.07; O -2.65 -0.75 0.89; O 0.80 -0.92 -3.02; O -2.32 1.88 1.54; O 0.09 3.07 1.52; O -2.31 -1.81 -1.84", "imaginary_wavenumber_cm⁻¹": 254}, "end": {"hydrogen_is": "H on metal", "hydrogen": [{"nearest_O_Å": 2.277, "its_metals": "In at 1.73 Å (4 O)", "Bader_charge_e": -0.35}]}, "end_over_the_start_eV": {"r²SCAN": 0.94, "HSE06": 0.97, "DD-PBE0": 0.97, "HISS": 1.05, "HSE06, relaxed": 0.96}, "barrier_eV": {"r²SCAN": 1.16, "HSE06": 1.21, "DD-PBE0": 1.22, "HISS": 1.33, "HSE06, relaxed": 1.21}, "barrier's_range_across_methods": {"eV": 0.18, "percent_of_their_mean": 14}, "zero-point_change_eV": -0.01, "rates": {"100 °C": {"prefactor_THz": 5.6, "log10_of_the_rate_per_second": {"r²SCAN": -2.9, "HSE06": -3.6, "DD-PBE0": -3.7, "HISS": -5.3, "HSE06, relaxed": -3.6}, "range_in_decades": 2.4, "H's_rate_over_D's": 1.0}, "250 °C": {"prefactor_THz": 6.1, "log10_of_the_rate_per_second": {"r²SCAN": 1.6, "HSE06": 1.1, "DD-PBE0": 1.1, "HISS": -0.1, "HSE06, relaxed": 1.1}, "range_in_decades": 1.7, "H's_rate_over_D's": 1.1}, "400 °C": {"prefactor_THz": 6.5, "log10_of_the_rate_per_second": {"r²SCAN": 4.1, "HSE06": 3.7, "DD-PBE0": 3.7, "HISS": 2.8, "HSE06, relaxed": 3.7}, "range_in_decades": 1.3, "H's_rate_over_D's": 1.2}}}, {"hop": "H moves among the metals", "saddles_on_the_way": 3, "H_moves_Å": [4.09], "film's_change": {"furthest_move": "O by 1.11 Å", "move_over_0.5_Å": "2 O and 1 In", "bonds_broken": "1 In–O and 2 Ga–O", "bonds_made": "2 In–O"}, "saddle": {"its_unstable_mode_moves_most": "H", "hydrogen": [{"nearest_O_Å": 2.091, "its_metals": "In at 1.82 Å (6 O), In at 1.93 Å (4 O), In at 2.39 Å (6 O)", "Bader_charge_e": -0.41}], "atoms_within_3.5_Å_of_the_moving_H_xyz": "H 0.00 0.00 0.00; In -0.03 1.03 1.50; In -1.59 -1.06 -0.24; O 2.05 -0.08 0.38; O -0.19 -1.57 -1.65; O -2.09 0.70 0.71; In 1.52 -0.38 -1.81; O 0.45 2.64 -0.09; O -0.94 -2.55 1.09; O 0.39 1.01 -3.01; O -0.64 -0.24 3.14; In -0.36 2.62 -2.01; In 2.73 1.96 0.13", "imaginary_wavenumber_cm⁻¹": 194}, "end": {"hydrogen_is": "H on metal", "hydrogen": [{"nearest_O_Å": 2.506, "its_metals": "In at 1.91 Å (4 O), In at 1.92 Å (4 O)", "Bader_charge_e": -0.44}]}, "end_over_the_start_eV": {"r²SCAN": 0.6, "HSE06": 0.64, "DD-PBE0": 0.64, "HISS": 0.69, "HSE06, relaxed": 0.65}, "barrier_eV": {"r²SCAN": 1.34, "HSE06": 1.24, "DD-PBE0": 1.24, "HISS": 1.19, "HSE06, relaxed": 1.23}, "barrier's_range_across_methods": {"eV": 0.15, "percent_of_their_mean": 12}, "zero-point_change_eV": 0.05, "rates": {"100 °C": {"prefactor_THz": 0.98, "log10_of_the_rate_per_second": {"r²SCAN": -6.1, "HSE06": -4.8, "DD-PBE0": -4.8, "HISS": -4.1, "HSE06, relaxed": -4.6}, "range_in_decades": 2.0, "H's_rate_over_D's": 1.1}, "250 °C": {"prefactor_THz": 1.4, "log10_of_the_rate_per_second": {"r²SCAN": -0.8, "HSE06": 0.2, "DD-PBE0": 0.2, "HISS": 0.6, "HSE06, relaxed": 0.3}, "range_in_decades": 1.4, "H's_rate_over_D's": 1.1}, "400 °C": {"prefactor_THz": 1.6, "log10_of_the_rate_per_second": {"r²SCAN": 2.2, "HSE06": 2.9, "DD-PBE0": 2.9, "HISS": 3.3, "HSE06, relaxed": 3.0}, "range_in_decades": 1.1, "H's_rate_over_D's": 1.1}}}]}], "note_on_the_runs": "A run of rough relaxations has up to four, with the time of all and the steps of the longest.", "run_times": ["rough r²SCAN relaxations of a search, in our DFT code, 10 runs (181 atoms): 116 to 468 s each on 8 vCPUs (AMD EPYC, Intel Xeon).", "rough r²SCAN bands, with their saddles and descents, in our DFT code, 38 runs (181 atoms): 157 to 1,789 s each on 8 vCPUs (AMD EPYC, Intel Xeon).", "r²SCAN saddle search and single point, in our DFT code, 6 runs (181 atoms): 276 to 952 s each on 8 vCPUs (AMD EPYC, Intel Xeon).", "single points in HSE06, DD-PBE0, HISS, with the search for lower states, in our DFT code, 10 runs (181 atoms): 42 to 66 s each on one H100.", "HSE06 saddle search and single point, in our DFT code, 4 runs (181 atoms): 32 to 36 s each on one H100.", "r²SCAN relaxation and single point, in our DFT code, 5 runs (181 atoms): 248 to 821 s each on 8 vCPUs (AMD EPYC, Intel Xeon).", "HSE06 relaxation and single point, in our DFT code, 5 runs (181 atoms): 25 to 30 s each on one H100.", "the whole cell's rough r²SCAN force constants, by finite differences, in our DFT code, 8 runs (181 atoms): 199 to 309 s each on one H100.", "HSE06 saddle search and single point, in our DFT code (181 atoms): 893 s on 16 vCPUs (AMD EPYC).", "rough r²SCAN relaxations of a search, in our DFT code, 18 runs (181 atoms): 235 to 3,826 s each on 4 vCPUs (AMD EPYC, Intel Xeon).", "rough r²SCAN bands, with their saddles and descents, in our DFT code, 2 runs (181 atoms): 229 to 1,751 s each on 4 vCPUs (AMD EPYC, Intel Xeon).", "single points in r²SCAN, HSE06, DD-PBE0, HISS, with the search for lower states, in our DFT code, 2 runs (181 atoms): 41 to 42 s each on one H100."]}